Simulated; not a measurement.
{"material": "amorphous Ge₄₇Si₁₃Sb₉Te₃₁", "family": "selector and phase-change alloys", "design": {"base": "Ge", "second": "Te", "second_percent": 31, "third": "Sb", "third_percent": 9, "fourth": "Si", "fourth_percent": 13}, "nominal_atomic_percent": {"Ge": 47.0, "Sb": 9.0, "Si": 13.0, "Te": 31.0}, "method": "One cell of this glass, which learned potentials quenched from the melt and DFT then relaxed. One cell's values scatter about the glass's. The melts were cooled under a load, which was chosen to bring six trial glasses near their measured densities. So fast a quench leaves more disorder than a real glass has, and the composition may really crystallise or unmix. VASP then calculated the cells in r²SCAN+rVV10 at one k-point, without spin. A learned potential proposes how the ions follow a strain or a field, and directions in which it slides are pinned. That can leave one cell's modulus a fifth too high. The moduli are Voigt's averages, an upper bound. Neighbours are counted within 0.4 Å of the sum of their covalent radii but not across four-membered rings, and their means are over the atoms. The mean bond length averages each kind of bond's median. The formation energy is from the elements' crystals and molecules, with no correction. The electrons' responses are plain r²SCAN's. The spectrum is of independent electrons on a finer mesh, with the empty bands raised by HSE06's shift. Tauc's line is fitted where α is 100,000 to 400,000 per cm. The index is at 1550 nm, from that spectrum alone. The index leaves out the defects' absorption, below the Tauc gap or under 0.25 eV in r²SCAN. A nearly gapless cell's index can be a fifth from the others'.", "check_against_measurements": {"summary": "Against measurements on chalcogenide films and glasses, this method's mean error, and its root-mean-square error in a change, were: density 3% low and 4% (32 cases, and 1 with no value); Young's modulus 14% low and 20% (32 cases); index 7% high and 11% (18 cases); dielectric constant κ 4% high and 24% (8 cases, and 2 with no value); Tauc gap 22% low and 29% (27 cases). Over amorphous materials of all sorts, they were 1% high and 2% for 50 bond lengths, and 1% high and 13% for 53 coordination numbers. Between like materials the Tauc gap did no better than predicting no change. There were too few cases to judge dielectric constant κ. No formation energy or thermal conductivity was compared.", "properties": {"density": {"bar": "met", "least_change_taken_as_resolved": "10%"}, "Young's modulus": {"bar": "missed, with an error in a change of 20%, against a bar of 13% and 44% for predicting no change", "least_change_taken_as_resolved": "22%"}, "refractive index": {"bar": "missed, with an error in a change of 11%, against a bar of 3.5% and 22% for predicting no change", "least_change_taken_as_resolved": "13%"}, "mean bond length": {"bar": "missed, with an error in a change of 2.7% among films, against a bar of 2% and 22% for predicting no change", "least_change_taken_as_resolved": "4%"}, "mean coordination number": {"bar": "missed, with an error in a change of 13% (15% among films), against a bar of 10% and 69% for predicting no change", "least_change_taken_as_resolved": "17%"}}, "failed": {"Tauc gap, between like materials": "an error in a change of 29%, against a bar of 9% and 24% for predicting no change"}}, "atoms_in_the_cell": {"Ge": 48, "Sb": 10, "Si": 13, "Te": 32}, "density_g_per_cm3": 5.18, "youngs_modulus_gpa": 42.266, "mean_coordination": 3.262, "mean_bond_length_angstrom": 2.566, "formation_energy_ev_per_atom": 0.119, "refractive_index": 4.684, "tauc_gap_ev": 0.367, "bulk_modulus_gpa": 28.929, "shear_modulus_gpa": 16.819, "hse06_gap_between_levels_at_gamma_ev": 0.362, "failures": ["It gave no response to a field. Its gap in r²SCAN is under 0.25 eV, which is too narrow for a finite field."], "structure_from_the_learned_potential": {"cubic_cell_side_angstrom": 14.389, "positions_angstrom": {"Ge": [[14.359, 1.091, 9.223], [7.416, 3.562, 10.711], [10.883, 3.913, 8.591], [7.44, 11.923, 2.822], [10.058, 9.027, 1.557], [1.282, 7.884, 10.925], [1.375, 1.689, 11.143], [13.302, 3.347, 8.75], [14.113, 13.211, 3.757], [8.313, 7.208, 4.737], [1.429, 12.161, 10.608], [13.974, 8.766, 12.477], [13.719, 12.9, 9.236], [2.427, 3.863, 10.663], [4.777, 9.341, 5.87], [10.025, 10.588, 12.822], [12.303, 6.41, 3.227], [9.958, 3.569, 10.867], [10.083, 5.58, 14.274], [0.808, 1.892, 5.8], [9.986, 2.308, 6.935], [6.248, 5.679, 10.045], [3.481, 7.272, 1.15], [11.199, 1.715, 4.831], [12.378, 13.387, 7.16], [4.597, 6.57, 13.432], [12.367, 7.824, 7.148], [2.276, 13.054, 3.746], [13.666, 6.915, 13.991], [12.828, 3.004, 13.403], [4.021, 9.66, 1.397], [4.639, 11.818, 6.216], [6.327, 9.726, 2.301], [7.814, 13.781, 6.14], [4.883, 6.474, 3.072], [8.74, 9.482, 7.743], [6.906, 10.149, 9.394], [10.909, 3.389, 0.639], [11.229, 9.921, 8.031], [9.88, 8.917, 4.01], [7.792, 1.151, 2.269], [11.597, 7.166, 0.986], [13.263, 0.442, 5.413], [10.698, 6.354, 8.176], [11.742, 9.291, 11.438], [2.443, 10.523, 3.116], [10.921, 5.545, 11.968], [0.625, 1.935, 13.449]], "Sb": [[7.383, 6.184, 14.232], [11.001, 3.957, 3.265], [7.323, 2.178, 6.688], [4.429, 2.571, 4.425], [8.917, 11.011, 5.458], [0.538, 7.067, 7.48], [2.421, 1.088, 7.768], [0.255, 5.381, 10.179], [8.264, 4.592, 4.066], [3.395, 10.998, 13.518]], "Si": [[7.794, 8.673, 0.719], [10.512, 7.309, 10.445], [6.61, 5.068, 2.122], [13.213, 5.153, 12.419], [12.001, 8.211, 4.786], [0.639, 14.22, 0.17], [11.394, 11.439, 6.204], [11.893, 11.245, 9.97], [6.146, 8.23, 4.162], [8.682, 7.137, 7.111], [3.817, 4.403, 12.578], [0.811, 10.448, 13.698], [1.041, 7.118, 1.238]], "Te": [[6.838, 1.422, 9.346], [2.92, 13.535, 0.867], [8.006, 7.558, 10.892], [4.93, 8.62, 8.323], [14.03, 12.562, 12.849], [2.123, 12.457, 6.609], [13.148, 10.684, 4.582], [0.406, 5.726, 3.231], [1.857, 1.89, 3.421], [9.806, 14.133, 3.879], [9.85, 12.4, 10.983], [0.29, 9.633, 1.723], [9.241, 1.509, 0.077], [11.552, 1.592, 11.61], [6.851, 5.457, 7.478], [13.882, 4.119, 6.284], [7.434, 10.264, 13.219], [5.844, 2.821, 12.758], [0.978, 9.463, 8.898], [3.141, 14.195, 11.029], [3.773, 8.478, 11.789], [3.423, 3.863, 8.323], [13.038, 0.003, 1.698], [10.868, 11.352, 0.785], [5.602, 13.316, 4.268], [2.399, 8.642, 5.028], [5.408, 2.869, 1.728], [2.182, 3.778, 0.065], [6.059, 12.573, 8.206], [3.704, 5.225, 4.992], [6.866, 13.507, 0.775], [10.182, 0.015, 8.194]]}}, "structure_relaxed_by_dft": {"cubic_cell_side_angstrom": 14.316, "positions_angstrom": {"Ge": [[14.251, 1.044, 9.216], [7.449, 3.529, 10.734], [10.786, 3.86, 8.594], [7.461, 11.896, 2.779], [10.011, 8.964, 1.534], [1.061, 7.929, 10.829], [1.411, 1.693, 11.087], [13.2, 3.294, 8.787], [14.092, 13.098, 3.685], [8.205, 7.096, 4.762], [1.541, 12.076, 10.436], [13.841, 8.81, 12.503], [13.654, 12.768, 9.114], [2.461, 3.858, 10.572], [4.773, 9.314, 5.802], [9.957, 10.624, 12.788], [12.276, 6.377, 3.216], [9.946, 3.528, 10.899], [10.077, 5.522, 14.237], [0.783, 1.847, 5.742], [9.864, 2.308, 6.913], [6.262, 5.649, 10.13], [3.473, 7.243, 1.094], [11.113, 1.737, 4.849], [12.258, 13.29, 7.077], [4.596, 6.576, 13.291], [12.269, 7.732, 7.155], [2.368, 12.957, 3.724], [13.644, 6.914, 13.982], [12.856, 2.988, 13.414], [4.094, 9.628, 1.298], [4.628, 11.776, 6.154], [6.392, 9.658, 2.254], [7.773, 13.727, 6.049], [4.867, 6.438, 2.997], [8.576, 9.428, 7.836], [6.743, 10.204, 9.426], [10.919, 3.346, 0.665], [11.113, 9.833, 8.023], [9.725, 8.827, 3.968], [7.78, 1.225, 2.349], [11.569, 7.125, 0.989], [13.15, 0.411, 5.328], [10.6, 6.29, 8.175], [11.643, 9.302, 11.436], [2.562, 10.509, 3.026], [10.934, 5.513, 11.957], [0.745, 1.952, 13.42]], "Sb": [[7.425, 6.052, 14.06], [10.985, 3.975, 3.28], [7.214, 2.135, 6.619], [4.225, 2.53, 4.351], [8.78, 10.897, 5.42], [0.502, 6.945, 7.228], [2.375, 0.954, 7.728], [0.278, 5.349, 10.143], [8.2, 4.486, 4.025], [3.462, 10.931, 13.336]], "Si": [[7.774, 8.536, 0.655], [10.493, 7.276, 10.448], [6.583, 5.021, 2.065], [13.233, 5.132, 12.409], [11.812, 8.14, 4.826], [0.725, 14.148, 0.17], [11.277, 11.311, 6.159], [11.819, 11.192, 9.917], [6.105, 8.166, 4.125], [8.554, 7.089, 7.146], [3.863, 4.392, 12.464], [0.867, 10.465, 13.6], [1.063, 7.227, 1.321]], "Te": [[6.816, 1.426, 9.34], [3.025, 13.474, 0.842], [8.01, 7.586, 10.901], [4.788, 8.661, 8.273], [14.044, 12.564, 12.69], [2.08, 12.271, 6.611], [13.162, 10.423, 4.757], [0.488, 5.822, 3.318], [1.626, 2.07, 3.279], [9.793, 14.02, 3.855], [9.78, 12.408, 10.911], [0.311, 9.77, 1.725], [9.313, 1.393, 0.174], [11.592, 1.573, 11.597], [6.772, 5.377, 7.55], [13.726, 4.029, 6.311], [7.389, 10.226, 13.16], [5.816, 2.703, 12.723], [0.758, 9.371, 8.702], [3.231, 14.15, 10.888], [3.584, 8.385, 11.664], [3.406, 3.773, 8.211], [13.0, 14.28, 1.646], [10.759, 11.345, 0.874], [5.57, 13.285, 4.167], [2.367, 8.694, 4.953], [5.323, 2.833, 1.69], [2.17, 3.959, 0.003], [6.015, 12.579, 8.152], [3.741, 5.21, 4.957], [6.9, 13.5, 0.732], [10.015, 14.264, 8.109]]}}, "run_times": ["melt and quench on a learned NEP in LAMMPS, and an anneal on PET-MAD-S 1.6, 6 runs (97 to 103 atoms): 720 to 1,389 s each on 4 vCPUs (AMD EPYC, Intel Xeon).", "r²SCAN+rVV10 relaxation in VASP, 6 runs (97 to 103 atoms): 312 to 672 s each on 16 vCPUs (AMD EPYC, Intel Xeon).", "r²SCAN response to a field in VASP (97 atoms): 1,896 s on 16 vCPUs (Intel Xeon).", "r²SCAN+rVV10 force constants in VASP (97 atoms): 390 s on 16 vCPUs (AMD EPYC).", "r²SCAN+rVV10 elastic constants in VASP, 6 runs (97 to 103 atoms): 597 to 1,700 s each on 16 vCPUs (AMD EPYC, Intel Xeon).", "HSE06 levels in VASP, 4 runs (97 to 103 atoms): 138 to 186 s each on 16 vCPUs (AMD EPYC, Intel Xeon).", "r²SCAN optical spectrum in VASP, 4 runs (97 to 103 atoms): 291 to 616 s each on 16 vCPUs (AMD EPYC, Intel Xeon).", "r²SCAN response to a field in VASP, with no result, 3 runs: 60 to 118 s each on 16 vCPUs (AMD EPYC)."]}